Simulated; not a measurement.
{"formula": "Ga2O3", "space_group": "C2/m", "property": "point defect", "of": {"defect": "Bi on Ga's site", "site": ["Ga", "4i", 0.3413, 0, 0.1855]}, "method": {"name": "DD-RSH-CAM supercell at one k-point, with the atoms relaxed from where r²SCAN left them after a search in PBEsol, and corrected for its size, with r²SCAN's changes of energy in a larger supercell of 160 atoms", "program": "VASP 6.6.1, with our DFT code for the band gap and the permittivities, and pydefect 0.10.1 for the correction", "known_error": "This sort of defect wasn't checked systematically, but donors' levels deeper than 0.1 eV were 0.4 eV from measured ones on average, and anion vacancies' 0.2 eV; those tests had no larger supercell and no relaxation in the hybrid. This method failed a later check on impurities of many sorts, though it would have passed without the cases in Ge. It missed 6 of 24 measured levels, and we allowed at most a fifth. With each missed one put at a band edge, it was off by 19% of the gap on average, and a guess of mid-gap by 28%. That leaves out 82 more, which it hadn't settled or hadn't been run for. Of the 17 in hosts other than Ge it missed 3, and was off by 14%, against that guess's 25%."}, "notes": ["Only the nearest neighbours are listed, so longer bonds may be left out. An element's sites are numbered in the order in which the structure lists them.", "The remaining notes are on the crystal's structure and ground state.", "The gap in r²SCAN is typically 20 to 30% too narrow, by our tests."], "caution": "Some of these results are doubtful; see the notes after them.", "structure": {"cell": {"a": 12.255, "b": 3.039, "c": 5.808, "beta": 103.81}, "sites": [["Ga", "4i", 0.0905, 0, 0.2948], ["Ga", "4i", 0.3413, 0, 0.1855], ["O", "4i", 0.1642, 0, 0.6092], ["O", "4i", 0.1733, 0, 0.0635], ["O", "4i", 0.4963, 0, 0.7562]], "relaxed_in": "r²SCAN", "starting_structure": "a measured one from the Crystallography Open Database"}, "values": {"host_band_gap_eV": 5.73, "stable_charges": [2, 1, 0], "further_charges_may_be_stable": true, "transition_levels": [{"charges": "+2/+1", "above_valence_band_eV": 2.94, "below_conduction_band_eV": 2.79}, {"charges": "+1/0", "above_valence_band_eV": 3.07, "below_conduction_band_eV": 2.66}], "capture_of_a_carrier": {"charge_before": 1, "captures": "hole", "zero_phonon_line_eV": 2.94, "relaxation_energy_eV": 1.26, "mean_phonon_energy_meV": 70, "huang_rhys_factor": 18.1, "classical_barrier_to_nonradiative_capture_eV": 0.56, "emission_peak_if_radiative_eV": 1.68, "emission_width_at_300_K_eV": 0.74}}, "ground_state": {"method": "r²SCAN", "program": "our DFT code", "energy_above_hull_meV_per_atom": 0, "magnetic_order": "none"}, "notes_on_the_results": {"notes": ["Charges from +2 to 0 were calculated, in a supercell of 80 atoms whose images lie 9.5 Å apart. There, at one mean-value k-point, away from Γ, VASP relaxed 29 defect structures with PBEsol, and then, with r²SCAN, the best at each charge that the defect held. A relaxation stops, often at its first step in the second functional, once it is predicted to gain under 4 meV more in the first or 8 meV in the second, and that gain is counted. One that runs out of steps may have up to 50 meV left. The size correction (after Kumagai and Oba) uses a static permittivity of 10.0 to 12.4 by axis. Each of two sites of Ga had its own search through the charges. The numbers here are for the site Ga2, on which the defect costs least in r²SCAN, to within 0.05 eV, at a charge of 0.", "VASP then relaxed the perfect cell and three of the defect's structures in DD-RSH-CAM, on the same lattice. The perfect cell's atoms moved by up to 0.05 Å, which gained 0.13 eV, and the defect's structures were given the same moves beforehand. The valence-band top is the perfect cell's highest level, moved by r²SCAN's step from its k-point to the true top. The gap of 5.73 eV is DD-RSH-CAM's by our DFT code on r²SCAN's structure, plus the 0.06 eV by which relaxing widened it at the cell's k-point. DD-RSH-CAM's share of exact exchange falls from 100% at short range to 26% at long range, which is the inverse of the crystal's electronic permittivity, and is half way between at 0.3 Å.", "With r²SCAN, VASP also relaxed the states that are stable or nearly so in a larger supercell, of 160 atoms whose images lie 12.2 Å apart, and corrected them likewise. That changed their energies by +0.02 eV at +2, 0.00 eV at +1 and −0.04 eV at 0. DD-RSH-CAM wasn't run in that cell, and its energies at those charges are given the same changes.", "As the Fermi level rises through the gap, the defect's charge goes from +2 to +1, then 0. (+2/+1) lies 2.94 eV above the valence-band top and 2.79 eV below the conduction-band bottom. (+1/0) lies 3.07 eV above the valence-band top and 2.66 eV below the conduction-band bottom. No negative state was found to be stable in the gap.", "Counting from the valence-band top, the study from r²SCAN's energies, in HSE06's gap of 4.2 eV, has (+2/+1) at 1.81 eV; (+1/0) at 2.11 eV. That puts (+2/+1) 2.37 eV and (+1/0) 2.07 eV below HSE06's conduction-band bottom.", "At a charge of +2, it has 6 O at 2.04 to 2.12 Å, where Ga had 6 O at 1.94 to 2.08 Å. At a charge of +1, with one unpaired electron and 92% of the atoms' spin on six O and one Bi, it has 6 O at 2.14 to 2.24 Å, where Ga had 6 O at 1.94 to 2.08 Å. At a charge of 0, it has 6 O at 2.22 to 2.35 Å, where Ga had 6 O at 1.94 to 2.08 Å.", "The defect's own relaxation in DD-RSH-CAM gained 0.09 eV at +2, 0.06 eV at +1 and 0.05 eV at 0.", "At a charge of +1 the defect can capture a hole from the valence-band top, which frees 2.94 eV. The atoms then move, by 1.8 amu^½ Å in mass-weighted distance, and give 1.26 eV to phonons, so the emission peaks at 1.68 eV. Of that relaxation, 0.35 eV is the correction for the cell's size, mostly for the ions' polarisation beyond it. The motion and its forces are only those within the cell. By the forces that set off that motion, the phonons' mean energy is 70 meV, and so the Huang–Rhys factor is 18. That makes the band 0.70 eV wide at half its height in the cold, and 0.74 eV at 300 K. The two states' parabolas cross 0.56 eV up, which is the classical barrier to capture without light. Any error in DD-RSH-CAM's gap passes into these energies. Stiff modes rule the phonons' mean energy, so the Huang–Rhys factor is a lower bound. This hybrid's light wasn't checked against measurement.", "Spin–orbit coupling is left out, and could move a level in the 6p shell of Bi by half an eV or more, though hardly one in its 6s shell. No run was made at a negative charge, since the search stops where PBEsol shows no level of the defect's own for more electrons, so such a state isn't ruled out.", "The levels on the other site are only for information, and are from r²SCAN's energies in the first supercell, counted from HSE06's valence-band top. On Ga1 it costs 0.55 eV more in mid-gap, and has (+2/+1) at 1.35 eV; (+1/0) at 2.13 eV.", "The charge +1 is stable by only 0.06 eV, which is within this method's error, so it may not be stable at all. In our tests on nine oxides of Zn, Cd or main-group metals, DD-RSH-CAM's gap was always wider than the measured one, by 0.7 eV on average. So this gap may be too wide, and levels may lie nearer one edge or both than is given.", "The functionals r²SCAN, HSE06 and DD-RSH-CAM agree that this defect can turn positive (a donor level), and that it is stable at a charge of +2, +1 and 0. A level counts here however deep it is, and needn't dope the crystal. Further charges may be stable in each. Of the levels that can be compared, (+2/+1) differs most: r²SCAN, HSE06 and DD-RSH-CAM put it 43%, 44% and 51% of the way up their gaps, and differ by 8% of the gap. These results aren't independent: each hybrid starts from r²SCAN's structures and spins and tries no other charge, and r²SCAN takes HSE06's band edges.", "Across a series of dopants on Ga's site in this crystal, r²SCAN and HSE06 agree on the trend of the levels that both give as values. Among 8 dopants, 25 pairs of those levels have the same charges and lie at least 5% of the gap apart in some functional, and both put 25 of these pairs in the same order. That leaves out any level that one of them doesn't settle, on which they may agree less. On whether a dopant can turn positive, negative, both or neither anywhere in the gap, they agree for 9 of the 10 whose stable charges both give. DD-RSH-CAM has too few of those levels to be compared."]}, "run_times": {"this_property": ["Our DFT code, r²SCAN DFPT permittivity and Born charges with their ground state (10 atoms, 96 k-points, further k-points of its own for the field's response): 20 s on 4 vCPUs (AMD EPYC 9R45).", "Our DFT code, RPA@r²SCAN dielectric matrix at one q-point with its ground state (10 atoms, 6 k-points, 943 empty bands, 150 eV screening cutoff): 6 s on 16 vCPUs (AMD EPYC).", "Our DFT code, DD-RSH-CAM single point (10 atoms, 72 k-points): 25 s on 16 vCPUs (AMD EPYC).", "Our DFT code, DD-RSH-CAM's screened stand-in single point with band energies (10 atoms, 72 k-points, bands at 5 k-points): 52 s on 16 vCPUs (AMD EPYC).", "Our DFT code, r²SCAN single point (10 atoms, 96 k-points): 14 s on 4 vCPUs (Intel Xeon).", "Our DFT code, HSE06 single point with band energies (10 atoms, 72 k-points, bands at 5 k-points): 32 s on 16 vCPUs (Intel Xeon).", "Our DFT code, r²SCAN single point with band energies (10 atoms, 200 k-points, bands at 4 k-points): 5 s on 4 vCPUs (Intel Xeon).", "Our DFT code, r²SCAN DFPT Γ-point phonons, permittivity and Born charges with their ground state (10 atoms, 96 k-points, further k-points of its own for the field's response): 20 s on 16 vCPUs (Intel Xeon).", "pydefect, finite-size charge corrections, 21 runs: 2 to 3 s each on 4 vCPUs (AMD EPYC), summing to 52 s.", "Its runs, timed or not, include those on the perfect crystal, and the semilocal search for the defect's structures."]}}